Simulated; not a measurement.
{"formula": "TlCuThSe3", "space_group": "Cmcm", "property": "point defect", "of": {"defect": "N on Se's site", "site": ["Se", "8f", 0, 0.367, 0.5664]}, "method": {"name": "r²SCAN+rVV10 supercell at one k-point, searched from several starting structures in PBEsol, corrected for its size, and set against HSE06's band edges", "program": "VASP 6.6.1, with our DFT code for the band edges and the permittivity, and pydefect 0.10.1 for the correction", "known_error": "Twenty-four acceptors' levels were 0.26 eV from measured ones on average, and mostly too deep, and localised holes were up to 0.8 eV too deep; formation energies were 0.5 eV off for Schottky and Frenkel pairs, nearly all in halides, and a like calculation of neutral oxygen vacancies was 0.8 eV off."}, "notes": ["Charges from +1 to −1 were calculated, in a supercell of 48 atoms whose images lie 9.5 Å apart. There, at one mean-value k-point, away from Γ, VASP relaxed eleven defect structures with PBEsol, and then, with r²SCAN+rVV10, the best at each charge that the defect held. A relaxation stops, often at its first step in the second functional, once it is predicted to gain under 4 meV more in the first or 8 meV in the second, and that gain is counted. One that runs out of steps may have up to 50 meV left. The size correction (after Kumagai and Oba) uses a static permittivity of 15 to 21 by axis. Of two sites it is on the one that is lowest at a charge of −1, by 0.47 eV in PBEsol. Its other charges were started only there, and on another site its levels may differ.", "N₂ is taken as no richer than at 1000 K and 1 bar, and all else is at 0 K.", "Only the nearest neighbours are listed, so longer bonds may be left out.", "The remaining notes are on the crystal's structure and ground state.", "r²SCAN+rVV10 puts Cu's and Ag's filled d levels too high, so such a compound's gap is typically 0.6 to 1.1 eV too narrow, and can close."], "caution": "Some of these results are doubtful; see the notes after them.", "structure": {"cell": {"a": 4.173, "b": 14.232, "c": 10.887}, "sites": [["Tl", "4c", 0, 0.2518, 0.25], ["Cu", "4c", 0, 0.5343, 0.25], ["Th", "4a", 0, 0, 0], ["Se", "4c", 0, 0.9328, 0.25], ["Se", "8f", 0, 0.367, 0.5664]], "relaxed_in": "r²SCAN+rVV10", "starting_structure": "a measured one from the Crystallography Open Database"}, "values": {"host_band_gap_eV": 2.26, "stable_charges": [0, -1], "further_charges_may_be_stable": true, "transition_levels": [{"charges": "0/-1", "above_valence_band_eV": 0.42, "below_conduction_band_eV": 1.84, "kind": "hole localised at the defect"}], "formation_energy_with_fermi_level_at_valence_band_top_eV": {"0": 2.05, "-1": 2.47}, "formation_energy_with_fermi_level_in_mid_gap_eV": 1.34, "growth_for_these_energies": {"favours_the_defect": "most", "chemical_potentials_from_elements_at_0_K_eV": {"N": -1.03, "Se": -0.94}, "in_equilibrium_with": ["elemental Cu", "N₂ gas at 1000 K and 1 bar", "solid ThSe₂ from the Materials Project", "solid Tl₂ThSe₃ from Alexandria"]}, "unpaired_electrons": {"0": 1, "-1": 0}}, "ground_state": {"method": "r²SCAN+rVV10", "program": "our DFT code", "energy_above_hull_meV_per_atom": 0, "magnetic_order": "none"}, "notes_on_the_results": {"notes": ["Aligned by the mean electrostatic potential, HSE06's valence-band top lies 0.33 eV below r²SCAN+rVV10's, and its conduction-band bottom 0.05 eV above r²SCAN+rVV10's, whose gap is 1.88 eV with the supercell's settings. These values leave out spin–orbit coupling, which narrows the ground state's gap by 0.02 eV. Unless it is said below, a deep level stays put while those edges move, so its depth changes by that edge's shift.", "At the level (0/−1) the hole is localised on a single Cu (one with 1 N and 3 Se neighbours). Its energy is taken from the orbital that it empties, in the distorted cell with that orbital filled, since r²SCAN would spread it out, and moves with the valence-band top from r²SCAN to HSE06. In our tests holes that spread this far over their neighbours came out 0.2 to 0.3 eV too deep in a cell of the usual size. It isn't known whether the defect can turn positive, since no starting structure put a second hole into the first one's distortion.", "At a charge of −1, it has 1 Cu at 2.00 Å and 2 Th at 2.17 Å, where Se had 1 Cu at 2.44 Å and 2 Th at 2.91 Å, and lies 0.9 Å off the site. At a charge of 0 the defect has the localised hole. 48% of its orbital is on one Cu, with 7% on one N and 13% in all on two Se nearby. The Cu's bond to N, of 2.00 Å, shortens by 0.08 Å, and its 3 bonds to Se, of 2.43 to 2.61 Å, shorten by 0.04 Å.", "The following capture's numbers are only for information, and aren't settled, since the carrier is loosely trapped, and in GaN such a one's emission came out 0.8 eV too low. At a charge of 0 the defect can capture an electron from the conduction-band bottom, which frees 1.84 eV. The atoms then move, by 3.9 amu^½ Å in mass-weighted distance, and give 0.30 eV to phonons, so the emission peaks at 1.54 eV. Of that relaxation, 0.13 eV is the correction for the cell's size, mostly for the ions' polarisation beyond it. The motion and its forces are only those within the cell. By the forces that set off that motion, the phonons' mean energy is 31 meV, and so the Huang–Rhys factor is 9.6. That makes the band 0.23 eV wide at half its height in the cold, and 0.31 eV at 300 K. The two states' parabolas cross 2.0 eV up, which is the classical barrier to capture without light. Any error in HSE06's gap passes into these energies.", "Much of the conduction-band bottom lies on Th, whose 5f levels r²SCAN+rVV10 misplaces, so the defect's levels are less sure than usual.", "With the Fermi level at the valence-band top, the formation energy is 3.54 eV at a charge of +1. By these runs that charge is never stable, and in a larger cell the defect may not keep it."]}, "run_times": {"this_property": ["Our DFT code, r²SCAN single point, 2 runs (12 atoms): 15 s (48 k-points) and 26 s (144 k-points) on 4 vCPUs (AMD EPYC).", "Our DFT code, r²SCAN single point with band energies (12 atoms, 48 k-points, bands at 52 k-points): 11 s on 16 vCPUs (AMD EPYC).", "Our DFT code, r²SCAN single point with band energies (12 atoms, 48 k-points, bands at 16 k-points): 23 s on 4 vCPUs (AMD EPYC).", "Our DFT code, HSE06 single point with band energies (12 atoms, 48 k-points, bands at 2 k-points): 3.6 min on 16 vCPUs (Intel Xeon).", "Our DFT code, r²SCAN single point with band energies (12 atoms, 81 k-points, bands at 4 k-points): 17 s on 4 vCPUs (Intel Xeon).", "Our DFT code, r²SCAN DFPT Γ-point phonons, permittivity and Born charges with their ground state (12 atoms, 81 k-points, further k-points of its own for the field's response): 50 s on 16 vCPUs (AMD EPYC).", "pydefect, finite-size charge corrections, 13 runs: 1 to 2 s each on 4 vCPUs, summing to 24 s.", "Its runs, timed or not, include those on the perfect crystal, and any on an element, but not those behind its hull of competing phases."]}}